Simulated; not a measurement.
{"formula": "Na2La2PaSe6", "space_group": "C2/m", "property": "effective masses", "method": {"name": "r²SCAN+rVV10 without spin–orbit coupling or phonons, as the bare bands' conductivity masses, averaged over each edge's carriers at 300 K", "program": "The DFT code and BoltzTraP2 26.3.1", "known_error": "We have no test on magnets or on bands as narrow as its holes', whose masses depend strongly on the functional, and whose real carriers often hop as small polarons."}, "notes": ["A carrier's mass is the harmonic mean over directions.", "The distance to the next band is the least at one k-point, among the states within 0.1 eV of the edge.", "A density-of-states mass is that of one band with both spins which would hold as many carriers.", "The moments are held in their order, which a real crystal may have lost at 300 K. Another order, even of nearly the same energy, can halve or double a heavy mass.", "Values are capped at 50 mₑ. A heavier mass is only rough, and the interpolation's noise can make it far too light.", "In reality an actinide's 5f bands are much changed by spin–orbit coupling and by correlation, which are left out, so the figures for any edge that is made of them are only a rough guide.", "Coordinates of k are in the reciprocal axes of the conventional cell.", "The remaining notes are on the crystal's structure and ground state.", "Few compounds of Pa have been made, so a missing competing phase is likelier than usual.", "A partly filled 5f shell has several states in r²SCAN, and a calculation can end in one that is up to 0.1 eV per atom above the lowest, with another gap and another ranking of the magnetic orders.", "r²SCAN puts the filled 5f levels of protactinium too high and the empty ones too low, so the real gap may be much wider than r²SCAN's.", "With spin–orbit coupling a gap in r²SCAN+rVV10 is usually too narrow, so it needn't be nearer the real one than the gap without.", "r²SCAN+rVV10 can choose the wrong magnetic order, or give one to a crystal that really has none."], "caution": "Some of these results are doubtful; see the notes after them.", "structure": {"cell": {"a": 7.527, "b": 12.883, "c": 7.193, "beta": 110.24}, "sites": [["Na", "4g", 0, 0.1695, 0], ["La", "4h", 0, 0.3352, 0.5], ["Pa", "2c", 0, 0, 0.5], ["Se", "4i", 0.236, 0, 0.2632], ["Se", "8j", 0.2372, 0.1618, 0.7365]], "relaxed_in": "r²SCAN+rVV10", "starting_structure": "a calculated one from the Alexandria database"}, "values": {"electron_mass_mₑ": 2.6, "electron_masses_by_direction_mₑ": {"at 18° from the normal to the bc plane": 2.1, "along b": 2.8, "at 18° from c": 3.2}, "electron_density_of_states_mass_mₑ": 2.5, "effective_density_of_conduction_states_at_300_K_per_cm3": 9.7e+19, "conduction_bottom_at": "zone-boundary point k = (0, 1, 0)", "distance_to_the_next_conduction_band_of_its_spin_eV": 0.0, "distance_to_the_conduction_bottom_of_the_other_spin_eV": 0.09, "hole_mass_mₑ": "over 50", "hole_masses_by_direction_mₑ": {"at 13° from [10−1]": "over 50", "across that direction": "over 50"}, "hole_density_of_states_mass_mₑ": 14, "effective_density_of_valence_states_at_300_K_per_cm3": 1.3e+21, "valence_top_at": "Γ", "distance_to_the_next_valence_band_of_its_spin_eV": 1.7, "distance_to_the_valence_top_of_the_other_spin_eV": 1.72}, "ground_state": {"method": "r²SCAN+rVV10", "program": "dft", "energy_above_hull_meV_per_atom": 63, "magnetic_order": "ferromagnetic", "kind_of_order_is_decided_in_this_method": false}, "notes_on_the_results": {"notes": ["Holes, whose edge lies at Γ: 57 mₑ at 13° from [10−1] and 130 across that direction, with a harmonic mean of 90. Their density-of-states mass, that of one band with both spins which would hold as many carriers as all their valleys do, is 13.6 mₑ. At the edge's own wavevector, the next band of its spin lies 1.88 eV lower. Among the states within 0.1 eV of the edge, that vertical distance falls to about 1.70 eV. The other spin's edge lies about 1.72 eV lower.", "HSE06 puts the valence top at zone-boundary point k = (0, 1, 0), so the holes' masses may differ from these.", "The gap of these bands, 0.79 eV, is well under HSE06's, 2.06, so their edges may be other states than the real ones, or have other shapes.", "The remaining notes are on the crystal's structure and ground state.", "The ground state's moments on protactinium are the spins alone, without the orbital moments that spin–orbit coupling brings. The real moments on protactinium, and their order, may be quite different, or they may vanish.", "The magnetic order is undecided, since the lowest states are too close to rank with confidence. The spins lie 7.2 Å or more apart and hardly couple, so they would be paramagnetic at all but the lowest temperatures."]}, "run_times": {"this_property": ["r²SCAN+rVV10 single point with band energies, 5 runs (11 atoms, 150 k-points, spin-polarised): from 32 s (bands at 55 k-points) to 1.9 min (bands at 320 k-points) on 16 vCPUs (Intel Xeon), summing to 7.1 min.", "BoltzTraP2, band interpolation and Boltzmann transport (11 atoms, 9 bands, 569 irreducible k-points): 7 s on 4 vCPUs (Intel Xeon).", "Together these used 1.9 vCPU-hours."]}}